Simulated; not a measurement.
{"formula": "CaAu2Zn10", "space_group": "Fmmm", "property": "Bader charges", "method": {"name": "r²SCAN, with Bader's analysis of the density", "program": "our DFT code", "known_error": "In our tests on over 100 crystals, our DFT code's and VASP's mean charges of an element differed by 0.01 e in the median, and by about 0.3 e at most, in perchlorates, where our DFT code's match a calculation with all the electrons."}, "notes": ["Sites are numbered by element in the order of the structure's list, and are given only where an element's atoms differ by 0.05 e or more.", "A Bader charge is not an oxidation state: in a salt it's usually smaller, and in an alloy it also counts how the atoms share the space.", "Our own script averages the atoms' charges, and gives any maximum of the density on a bond between two like atoms of a non-metal or metalloid to those atoms.", "Electrons between the atoms, as in an electride, count as an atom's unless the density has a maximum there.", "The values leave out spin–orbit coupling."], "values": {"mean_charges_e": {"Ca": 1.4, "Au": -0.83, "Zn": 0.03}, "charges_of_unlike_sites_e": {"Zn1": -0.16, "Zn2": 0.05, "Zn3": 0.09}, "mean_basin_volumes_Å3": {"Ca": 14.0, "Au": 21.3, "Zn": 15.5}}, "structure": {"cell": {"a": 5.391, "b": 12.349, "c": 12.698}, "sites": [["Ca", "4a", 0, 0, 0], ["Au", "8e", 0.25, 0.25, 0], ["Zn", "8d", 0.25, 0, 0.25], ["Zn", "16m", 0, 0.108, 0.385], ["Zn", "16m", 0, 0.1771, 0.1793]], "relaxed_in": "r²SCAN", "starting_structure": "a calculated one from the Alexandria database"}, "ground_state": {"method": "r²SCAN", "program": "our DFT code", "energy_above_hull_meV_per_atom": 78, "magnetic_order": "none"}, "run_times": {"this_property": ["Our DFT code, r²SCAN single point with Bader charges (13 atoms, 500 k-points): 23 s on 16 vCPUs (Intel Xeon)."]}}